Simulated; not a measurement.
{"formula": "LaV2O6(IO3)", "space_group": "Pbcm", "property": "refractive index and optical absorption", "method": {"name": "r²SCAN by independent particles, moved to HSE06's gap, without excitons, local fields, phonons or spin–orbit coupling", "program": "dft", "known_error": "In our tests on 54 crystals with direct gaps over 1.2 eV, it missed the refractive index measured below the gap by 3% on average, while Abbe numbers were about a quarter too high, and absorption near the edge was often only half the measured."}, "notes": ["If p, d or f levels of I form a band edge, spin–orbit coupling mixes them, which can brighten a weak or forbidden transition, though not one that parity forbids. r²SCAN misplaces the f levels of La, so the transitions from or to them are unreliable.", "The onsets share the error of HSE06's gap. In our tests on 25 oxides of early transition metals to which it gave 2 to 4 eV, HSE06 missed the measured gap, mostly an edge of absorption, by 0.4 eV on average, and was usually too wide.", "Coordinates of k are in the reciprocal axes of the conventional cell.", "The remaining notes are on the crystal's structure and ground state.", "In our tests on thirteen oxides of pentavalent V, the gap in r²SCAN was from 13% narrower than the measured one to 30% wider, and more often wider."], "values": {"refractive_index_at_long_wavelengths": 2.07, "electronic_permittivity": 4.3, "refractive_index_at_589_nm": 2.14, "refractive_index_at_589_nm_by_polarisation": {"along a": 2.15, "along b": 2.18, "along c": 2.1}, "birefringence_at_long_wavelengths": 0.074, "birefringence_at_589_nm": 0.076, "abbe_number": 22, "onset_of_direct_absorption_at_1_per_μm_eV": 4.04, "onset_above_band_gap_eV": 0.09, "onset_of_direct_absorption_at_10_per_μm_eV": 4.4, "direct_absorption_at_589_nm_per_μm": 0, "efficiency_of_an_ideal_solar_cell_0.5_μm_thick_by_direct_absorption_percent": 0.0}, "structure": {"cell": {"a": 7.105, "b": 14.63, "c": 7.285}, "sites": [["La", "4d", 0.1521, 0.0485, 0.25], ["V", "4c", 0.4726, 0.25, 0], ["V", "4d", 0.1789, 0.7711, 0.25], ["I", "4d", 0.2961, 0.4421, 0.25], ["O", "4c", 0.7442, 0.25, 0], ["O", "4d", 0.0095, 0.6951, 0.25], ["O", "4d", 0.0833, 0.8735, 0.25], ["O", "4d", 0.4619, 0.7768, 0.25], ["O", "4d", 0.4773, 0.9953, 0.25], ["O", "8e", 0.1761, 0.5082, 0.0718], ["O", "8e", 0.3404, 0.1591, 0.0416]], "relaxed_in": "r²SCAN", "starting_structure": "a measured one from the Crystallography Open Database"}, "ground_state": {"method": "r²SCAN", "program": "dft", "energy_above_hull_meV_per_atom": 0, "magnetic_order": "none"}, "notes_on_the_results": {"notes": ["Every transition is moved up by 1.13 eV, which makes the least direct gap 4.00 eV, as in HSE06. The band gap in HSE06 is 3.95 eV, and without phonons nothing is absorbed between the two.", "The transition across r²SCAN's least direct gap, at a point near k = (0, 0, 0.35), is weak: its Kane energy 2|p|²/m is 0.03 eV, as a mean over polarisations (0.07 along a, 0.00 along b and 0.01 along c). That is summed over the 2 transitions within about 0.03 eV of the lowest. The first transition at that point whose mean Kane energy is 1 eV or more lies 1.21 eV higher.", "The polarisations' onsets lie close together: their spread, from where one reaches 1 per μm to where all do, is 0.04 eV.", "Up to 11 eV, the mean ε₂, smoothed by 0.1 eV, has peaks of 5.9 at 7.0 eV and 5.5 at 8.4 eV."]}, "run_times": {"this_property": ["HSE06 single point with band energies (52 atoms, 18 k-points, bands at 7 k-points): 49 s on 32 vCPUs (AMD EPYC).", "r²SCAN single point with independent-particle optics (52 atoms, 24 k-points, 463 bands, k·p interpolation between the k-points): 1.9 min on 16 vCPUs (AMD EPYC).", "r²SCAN single point with independent-particle optics (52 atoms, 24 k-points, 1 k-point for the optics, 170 empty bands): 79 s on 16 vCPUs (Intel Xeon).", "Together these used 78 vCPU-minutes."]}}